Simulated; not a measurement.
{"subject": "Diffusion of one Cl adatom on Ir(110)", "series": ["Adatoms on Ir(110), in which the adatom changes", "Cl adatoms on metals' fcc (110) faces, in which the substrate's metal changes"], "substrate": "The cell has Ir₈₄ and one adatom, in 10.83 × 11.49 Å at 90°, and is 23.6 Å high. It was cut from the fcc crystal (a = 3.830 Å in PBEsol), with close-packed rows along x, and its lowest 36 atoms are held. The clean slab was relaxed in each semilocal method, also from one random shake, which found nothing lower by over 0.02 eV. No other reconstruction was tried, whatever the real face does.", "method": {"PBEsol": "Plane-wave PAW in the DFT code, with a cutoff of 420 eV (the middle of a smooth one), 3 × 3 k-points centred on Γ, Gaussian smearing of 0.15 eV extrapolated to zero, and a dipole correction. Sites and saddles were run without spin, unless a test of each found a lower magnetic state. Each site and saddle is converged to 0.03 eV/Å on DFT's own forces, and each saddle's DFT curvature along its path is negative or nearly zero, unless a doubt says otherwise. Forces had an SCF tolerance of 1e-6 eV an atom, which is looser than the default. Each energy had the default, and the program's search for lower electronic states. In a magnetic slab that search keeps the order of the slab's moments.", "r²SCAN+rVV10": "Converged in the same way at its own lattice constant (+0.1%), with a cutoff of 570 eV. Its points began at PBEsol's, and it had no search of its own for other sites or paths.", "RPBE": "Converged in the same way at its own lattice constant (+1.5%), with a cutoff of 420 eV. PBEsol's points didn't give its barriers, so it had a search of its own, from those paths.", "search": "The learned potential PET-MAD-S v1.6.0 and then PET-OMAD-S v1.0.0, corrected to this case's 22 PBEsol points, proposed the structures. From 9 unlike places it found 3 sites and traced 4 paths between sites. Exchange with the surface's atoms isn't covered. Every energy here is DFT's, but which sites a saddle joins, and the stability of each point in other directions, rest on that corrected potential.", "left_out": "The energies have no zero-point or thermal part, and no spin–orbit coupling. The cell is neutral, and the surface has no defects but those named."}, "known_errors": ["Against 87 measured barriers on flat faces, mostly of metals, r²SCAN+rVV10's median error is 26% (0.08 eV), more often too high than too low, which misses our mark of 20%. Between cases that share an adatom or a substrate and differ by over 0.1 eV, it has the right order in 169 of 186 pairs, with a mean error of 47% of the mean difference. The measurements have errors too, and those of different laboratories sometimes differ severalfold. On the 67 that all three have, the median errors are 25% in r²SCAN+rVV10, 26% in PBEsol and 19% in RPBE.", "Against 26 measured adsorption energies of metal atoms, nearly all on metals, r²SCAN+rVV10's median error is 26% (0.53 eV; always guessing the measured median gives 15%), and it binds too strongly in 21. That misses our mark of 10%.", "A harder search from other starts, begun on another potential, was made for 24 random cases of this sort. It changed none of 31 barriers by over 0.03 eV, and 2 more had a value in only one of the searches. Rearranged structures are only met by chance, and it met one over 0.1 eV below the usual search's lowest in 1 of those cases. In one its lowest site was 1.6 eV (20%) higher.", "In 15 random cases on flat metals, two more layers with a finer k-mesh and more vacuum changed barriers by a mean of 0.01 eV (2% of their mean size) and at most 0.03 eV, and adsorption energies by a mean of 0.04 eV (1% or less of their mean size) and at most 0.14 eV. In 1 case the larger cell gave no barrier. In one more the two cells' lowest sites were unlike structures, 2.8 eV apart.", "In 11 random cases on flat metals, a wider cell changed barriers by a mean of 0.01 eV (3% of their mean size) and at most 0.07 eV, and adsorption energies by a mean of 0.04 eV (1% of their mean size) and at most 0.11 eV. In one more the two cells' lowest sites were unlike structures, 1.1 eV apart."], "meanings": "An adsorption energy is from the clean slab and the free atom, and is negative where the atom binds. A barrier for hopping is the highest saddle on the lowest route that was found from the adatom's lowest site to a copy of it, less that site's energy. A structure counts as rearranged, and not as a site, if an atom of the slab has left its place, or if the adatom lies over 2 Å below where it would touch the slab from above (by covalent radii).", "doubts": ["Some of these results are doubtful; see the notes after them."], "energies_eV": {"barrier for hopping, in the easiest direction": {"PBEsol": 0.383, "r²SCAN+rVV10": 0.303, "RPBE": 0.201}, "adsorption energy": {"PBEsol": -3.884, "r²SCAN+rVV10": -3.765, "RPBE": -3.13}}, "agreement_between_methods": ["The barrier for hopping spans 0.182 eV among these 3 methods, or 62% of their mean size.", "The adsorption energy spans 0.754 eV among these 3 methods, or 21% of their mean size.", "The separate search in RPBE found the directions unlike, with a barrier of 0.253 eV in any but the easiest.", "They agree on the sign of each energy that more than one of them gives."], "rates_per_second": {"about": "At 25, 100, 250 and 400 °C, for crossing one copy of that saddle from the site that its barrier counts from, by transition-state theory with no tunnelling or recrossing. Every method takes PBEsol's prefactors, which treat the adatom alone, on a held slab, as a quantum harmonic oscillator. The prefactors haven't been checked against measurements, and an error of 0.1 eV in a barrier changes a rate 49-fold at 25 °C and 5.6-fold at 400 °C.", "hopping, in the easiest direction": {"prefactor": "1.0e13, 9.9e12, 9.9e12, 9.9e12 (from vibrations of 1.8, 5.4 and 8.0 THz at the site, and 0.8 and 9.7 THz across the saddle)", "PBEsol": "3.3e6, 6.7e7, 2.0e9, 1.3e10", "r²SCAN+rVV10": "7.5e7, 8.0e8, 1.2e10, 5.3e10", "RPBE": "4.0e9, 1.9e10, 1.1e11, 3.1e11", "fastest_over_slowest": "1.2e3, 2.9e2, 57, 23"}}, "routes_in_PBEsol": {"barrier for hopping, in the easiest direction": "Routes of this height span the whole plane. On the corrected potential one of them has 2 moves, of 2.4 and 2.4 Å, and advances by (-2.7, 0.0) Å."}, "sites_and_saddles_in_PBEsol": {"lowest site": {"place": "a short bridge, on a row", "nearest_neighbours_A": "2 Ir at 2.35", "height_over_the_clean_slab's_outermost_atom_A": 1.96, "most_displaced_atom_of_the_slab": "Ir, by 0.08 Å", "adatom's_Bader_charge_e": -0.34, "adatom's_Hirshfeld_moment_muB": 0.0, "change_in_the_work_function_eV": 0.04, "atoms_around_the_adatom_A": "Cl 0.00 0.00 0.00; Ir 1.39 0.00 -1.89; Ir -1.39 0.00 -1.89; Ir 0.00 -1.92 -3.17; Ir 0.00 1.93 -3.17; Ir -1.35 -3.83 -1.97; Ir 1.35 -3.83 -1.97; Ir 1.35 3.83 -1.97; Ir -1.35 3.83 -1.97; Ir 4.08 0.00 -1.96; Ir -4.08 0.00 -1.96; Ir -2.71 -1.91 -3.14; Ir 2.71 -1.91 -3.13; Ir -2.71 1.91 -3.14; Ir 2.71 1.91 -3.14"}, "saddle of the hop": {"energy_over_the_lowest_site_eV": 0.383, "place": "0.5 Å from the site atop an atom", "nearest_neighbours_A": "1 Ir at 2.25", "height_over_the_clean_slab's_outermost_atom_A": 2.28, "most_displaced_atom_of_the_slab": "Ir, by 0.10 Å", "adatom's_Bader_charge_e": -0.38, "adatom's_Hirshfeld_moment_muB": 0.0, "change_in_the_work_function_eV": 0.25, "adatom's_rough_share_of_the_motion_along_the_path": 0.99, "atoms_around_the_adatom_A": "Cl 0.00 0.00 0.00; Ir -0.11 -0.52 -2.19; Ir 2.63 -0.49 -2.28; Ir -2.86 -0.48 -2.28; Ir 1.24 1.43 -3.45; Ir -1.47 1.42 -3.45; Ir -0.11 3.35 -2.28"}, "other site 1": {"energy_over_the_lowest_site_eV": 0.087, "place": "a long bridge, in the trough", "nearest_neighbours_A": "2 Ir at 2.42", "height_over_the_clean_slab's_outermost_atom_A": 1.65, "most_displaced_atom_of_the_slab": "Ir, by 0.11 Å", "adatom's_Bader_charge_e": -0.35, "adatom's_Hirshfeld_moment_muB": 0.0, "change_in_the_work_function_eV": 0.04, "atoms_around_the_adatom_A": "Cl 0.00 0.00 0.00; Ir 0.00 -1.84 -1.57; Ir 0.00 1.84 -1.57; Ir -1.39 0.00 -2.91; Ir 1.39 0.00 -2.91; Ir 2.74 -1.91 -1.65; Ir -2.74 -1.91 -1.65; Ir -2.74 1.91 -1.65; Ir 2.74 1.91 -1.66"}, "other site 2": {"energy_over_the_lowest_site_eV": 0.39, "place": "0.2 Å from the site atop an atom", "nearest_neighbours_A": "1 Ir at 2.25", "height_over_the_clean_slab's_outermost_atom_A": 2.33, "most_displaced_atom_of_the_slab": "Ir, by 0.10 Å", "adatom's_Bader_charge_e": -0.38, "adatom's_Hirshfeld_moment_muB": 0.0, "change_in_the_work_function_eV": 0.26, "atoms_around_the_adatom_A": "Cl 0.00 0.00 0.00; Ir 0.01 -0.26 -2.23; Ir -2.74 -0.24 -2.33; Ir 2.75 -0.24 -2.33; Ir -1.35 1.66 -3.50; Ir 1.36 1.66 -3.50"}}, "in_the_other_searches": {"RPBE": {"lowest site": {"place": "a short bridge, on a row", "nearest_neighbours_A": "2 Ir at 2.41", "size_of_the_adatom's_moment_muB": 0.0}, "saddle of the easiest hop": {"place": "0.6 Å from the site atop an atom", "nearest_neighbours_A": "1 Ir at 2.31", "size_of_the_adatom's_moment_muB": 0.0}}}, "clean_surface": {"work_function_eV": {"PBEsol": 5.07, "r²SCAN+rVV10": 5.05, "RPBE": 4.83}, "top_layer's_d_band_centre_from_the_Fermi_level_eV": {"PBEsol": {"Ir": -2.09}}, "largest_Hirshfeld_moment_of_an_atom_muB": {"PBEsol": 0.0, "r²SCAN+rVV10": 0.41, "RPBE": 0.0}}, "free_atom": {"moment_muB": {"PBEsol": 1.0, "r²SCAN+rVV10": 1.0, "RPBE": 1.0}}, "notes_on_the_results": {"doubts": ["The separate search in RPBE gave a lower barrier for hopping in the easiest direction. Its saddle isn't quite PBEsol's, so the difference may be a missed path's, and not the functional's.", "For the lowest site, saddle of the hop, other site 1 and clean slab, the program warned in r²SCAN+rVV10 that it couldn't confirm the electronic state as the lowest.", "The clean slab is magnetic in r²SCAN+rVV10 (up to 0.41 μB on an atom), but not in PBEsol and RPBE. That magnetism may be an error of the functional, which its values then carry."]}, "run_times": ["r²SCAN+rVV10 relaxation of a bulk metal in the DFT code (1 atoms): 12 s on 8 vCPUs (AMD EPYC).", "r²SCAN+rVV10 relaxation of a clean slab (84 atoms): 2,723 s on 16 vCPUs (AMD EPYC).", "PBEsol relaxation of a bulk metal in the DFT code (1 atoms): 8 s on 8 vCPUs (AMD EPYC).", "PBEsol relaxation of a clean slab, 2 runs (84 atoms): 101 to 340 s each on 16 vCPUs (AMD EPYC).", "search for sites and paths on the learned potential PET-MAD-S v1.6.0 (85 atoms): 215 s on 8 vCPUs (AMD EPYC).", "PBEsol single points that steer the search in the DFT code, 4 runs (85 atoms): 11 to 19 s each on one H100.", "search for sites and paths on the learned potential PET-OMAD-S v1.0.0, corrected to the DFT points so far, 6 runs (85 atoms): 174 to 302 s each on 8 vCPUs (AMD EPYC, Intel Xeon).", "PBEsol points that settle a minimum, and its search for lower states, in the DFT code, 3 runs (85 atoms): 35 to 53 s each on one H100.", "PBEsol points that settle a saddle, and its search for lower states, in the DFT code (85 atoms): 56 s on one H100.", "PBEsol single point of a clean slab, with the search for lower states, in the DFT code (84 atoms): 331 s on 16 vCPUs (AMD EPYC).", "PBEsol states of a free atom in the DFT code (1 atoms): 29 s on 8 vCPUs (AMD EPYC).", "PBEsol single points for the adatom's vibrations in the DFT code, 2 runs (85 atoms): 21 to 29 s each on one H100.", "r²SCAN+rVV10 single point of a clean slab, with the search for lower states, in the DFT code (84 atoms): 2,561 s on 16 vCPUs (AMD EPYC).", "r²SCAN+rVV10 states of a free atom in the DFT code (1 atoms): 914 s on 8 vCPUs (Intel Xeon).", "r²SCAN+rVV10 points that settle a minimum, and its search for lower states, in the DFT code, 2 runs (85 atoms): 89 to 130 s each on one H100.", "r²SCAN+rVV10 points that settle a saddle, and its search for lower states, in the DFT code (85 atoms): 164 s on one H100.", "RPBE relaxation of a bulk metal in the DFT code (1 atoms): 9 s on 8 vCPUs (AMD EPYC).", "RPBE relaxation of a clean slab, 2 runs (84 atoms): 121 to 388 s each on 16 vCPUs (AMD EPYC).", "RPBE single point of a clean slab, with the search for lower states, in the DFT code (84 atoms): 353 s on 16 vCPUs (AMD EPYC).", "RPBE states of a free atom in the DFT code (1 atoms): 31 s on 8 vCPUs (AMD EPYC).", "RPBE points that settle a minimum, and its search for lower states, in the DFT code, 3 runs (85 atoms): 31 to 34 s each on one H100.", "RPBE points that settle a saddle, and its search for lower states, in the DFT code, 3 runs (85 atoms): 29 to 56 s each on one H100.", "RPBE single points that steer the search in the DFT code (85 atoms): 25 s on one H100."]}